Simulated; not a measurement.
{"formula": "Rb3Ba2RuO6", "space_group": "C2/m", "property": "effective masses", "method": {"name": "r²SCAN without spin–orbit coupling or phonons, as the bare bands' conductivity masses, averaged over each edge's carriers at 300 K", "program": "The DFT code and BoltzTraP2 26.3.1"}, "notes": ["A carrier's mass is the harmonic mean over directions.", "The distance to the next band is the least at one k-point, among the states within 0.1 eV of the edge.", "The moments are held in their order, which a real crystal may have lost at 300 K. Another order, even of nearly the same energy, can halve or double a heavy mass.", "Values are capped at 50 mₑ. A heavier mass is only rough, and the interpolation's noise can make it far too light.", "The remaining notes are on the crystal's structure and ground state.", "r²SCAN can choose the wrong magnetic order, or give one to a crystal that really has none."], "caution": "Some of these results are doubtful; see the notes after them.", "structure": {"cell": {"a": 6.372, "b": 11.056, "c": 6.692, "beta": 108.41}, "sites": [["Rb", "2a", 0, 0, 0], ["Rb", "4g", 0, 0.3395, 0], ["Ba", "4h", 0, 0.1672, 0.5], ["Ru", "2d", 0, 0.5, 0.5], ["O", "4i", 0.2995, 0, 0.6812], ["O", "8j", 0.1902, 0.3704, 0.6811]], "relaxed_in": "r²SCAN", "starting_structure": "a calculated one from the Alexandria database"}, "values": {"electron_mass_mₑ": 7.9, "electron_masses_by_direction_mₑ": {"along a": 2.8, "normal to the ab plane": "over 50", "along b": "over 50"}, "electron_density_of_states_mass_mₑ": 12, "effective_density_of_conduction_states_at_300_K_per_cm3": 1e+21, "distance_to_the_next_conduction_band_of_its_spin_eV": 0.0, "hole_mass_mₑ": 7.1, "hole_masses_by_direction_mₑ": {"along a": 2.6, "normal to the ab plane": 50, "along b": "over 50"}, "hole_density_of_states_mass_mₑ": 10, "effective_density_of_valence_states_at_300_K_per_cm3": 8.1e+20, "distance_to_the_next_valence_band_of_its_spin_eV": 0.0}, "ground_state": {"method": "r²SCAN", "program": "dft", "energy_above_hull_meV_per_atom": 20, "magnetic_order": "antiferromagnetic"}, "notes_on_the_results": {"notes": ["Electrons: 2.78 mₑ along a, 83 normal to the ab plane and 99 along b, with a harmonic mean of 7.86. Their density-of-states mass, with all bands and valleys, is 11.9 mₑ. At the edge's own wavevector, the next band of its spin lies 0.13 eV higher. Among the states within 0.1 eV of the edge, that vertical distance falls to zero.", "Holes: 2.62 mₑ along a, 49.6 normal to the ab plane and 52 along b, with a harmonic mean of 7.12. Their density-of-states mass, with all bands and valleys, is 10.1 mₑ. At the edge's own wavevector, the next band of its spin lies 0.12 eV lower. Among the states within 0.1 eV of the edge, that vertical distance falls to zero.", "The gap of these bands, 1.64 eV, is well under HSE06's, 2.91, so their edges may be other states than the real ones, or have other shapes.", "The magnetic cell is twice as large as the crystal's primitive cell. That folds the bands, so the next band can be the same one, brought from another wavevector.", "A check of the slopes at some points suggests that the interpolation makes the holes about 11% too heavy.", "The remaining notes are on the crystal's structure and ground state.", "Without a U, the gap in r²SCAN of a compound with moments on an open d shell can be several times too narrow.", "The ground state leaves out spin–orbit coupling, which is strong on Ru, and can change or remove the moments, and with them the order and any gap."], "on_the_method": {"known_error": "We have no test on magnets or on bands as narrow as its electrons' and holes', whose masses depend strongly on the functional, and whose real carriers often hop as small polarons."}}, "run_times": {"this_property": ["r²SCAN single point with band energies, 6 runs (24 atoms, 96 k-points, spin-polarised): from 21 s (bands at 1 k-point) to 2.1 min (bands at 320 k-points) on 16 vCPUs (Intel Xeon), summing to 7.3 min.", "BoltzTraP2, band interpolation and Boltzmann transport (24 atoms, 12 bands, 386 irreducible k-points): 7 s on 4 vCPUs (AMD EPYC).", "Together these used 2.0 vCPU-hours."]}}